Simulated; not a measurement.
{"formula": "LaNi4Pt", "space_group": "Cmmm", "property": "magnetocrystalline anisotropy and orbital moments", "method": {"name": "r²SCAN with spin–orbit coupling, in the projected form, by second variation, summed by tetrahedra, without the spins' canting", "program": "dft", "known_error": "On 20 ferromagnetic metals in our tests, given their measured structures and orders, it had the measured easy direction for 16 and the anisotropy constant within a factor of two for 10, but another order can reverse its sign. r²SCAN has no unique form for spins that can tilt. On 60 random magnets with small cells, in the DFT code but with smearing, older PAW data and coarser k-meshes, the spin–orbit part in its multicollinear form, which we trust less, differed from the projected form's by a median of 21%, and had the other sign for 6."}, "notes": ["The anisotropy field is 2K/M, the magnetic hardness is √(K/μ₀M²), and the bound on the energy product is for a coercivity as large as that field.", "With so heavy an element, second variation can be a third off a self-consistent result.", "The anisotropy is for 0 K, and includes the dipolar energy. We haven't tested the orbital moments against measurements.", "An element's sites are numbered as they come in the structure.", "The remaining notes are on the crystal's structure and ground state.", "r²SCAN can give a metal moments that are too large, or that the real one lacks, and can choose the wrong order."], "structure": {"cell": {"a": 4.904, "b": 9.097, "c": 4.004}, "sites": [["La", "2a", 0, 0, 0], ["Ni", "4f", 0.25, 0.25, 0.5], ["Ni", "4i", 0, 0.3163, 0], ["Pt", "2c", 0.5, 0, 0.5]], "relaxed_in": "r²SCAN", "starting_structure": "a calculated one from the Materials Project"}, "values": {"anisotropy_constant_MJ_per_m3": 0.27, "anisotropy_energy_meV_per_magnetic_atom": 0.037, "easy_axis": "a", "hard_axis": "b", "direction_is_clear_of_the_k_point_error": true, "anisotropy_field_T": 2.8, "magnetic_hardness_parameter": 2.46, "bound_on_the_energy_product_kJ_per_m3": 11, "spin_magnetisation_T": 0.24, "orbital_moments_μB": {"spins along a": {"La": -0.008, "Ni1": 0.028, "Ni2": 0.029, "Pt": 0.051}, "spins along c": {"La": -0.008, "Ni1": 0.036, "Ni2": 0.029, "Pt": 0.038}}}, "ground_state": {"method": "r²SCAN", "program": "dft", "energy_above_hull_meV_per_atom": 0, "magnetic_order": "ferromagnetic"}, "notes_on_the_results": {"notes": ["Spin–orbit coupling is added to the collinear state by second variation. In r²SCAN the spin moments within atomic spheres are La −0.07, Ni1 0.57, Ni2 0.48, Pt 0.13 μB.", "The easiest direction is a. Spins along c cost 0.0371 meV per magnetic atom more, and along b, the hardest, 0.1653. The barrier between the first two is K = 0.266 MJ/m³, to within about 0.064 from the k-points and how they are summed.", "In meV per magnetic atom, the energy along c less that along a is made of +0.0271 from spin–orbit coupling in second variation with smearing, +0.0105 from removing the smearing and −0.0006 from the dipolar fields between the atoms (without a sample's shape). Half the change in each element's spin–orbit energy is La +0.0024, Ni −0.0518, Pt +0.0663. That splits what two elements cause together equally between them, and would add up to the first part if second order were exact.", "Orbital moments are means over a site's atoms, projected on orthogonalised (Löwdin) atomic orbitals, in second variation, and positive where parallel to the atom's spin.", "The dipolar part is summed over the spin density of the run without spin–orbit coupling. It leaves out each atom's field on itself, taking an atom to be all the points that lie nearest to it.", "In its projected form, r²SCAN sees the spin density only along the direction that is being tested, so a tilt of the spins away from that direction has no exchange field. Symmetry lets the spins cant when they lie along some of these directions. The projected form leaves out the energy of that canting, which can exceed the whole anisotropy, and reverse its sign.", "The finest k-mesh has 4,096 points. The directions' energies are summed on it by tetrahedra, which have no smearing but converge more slowly with the k-mesh. The density, the spin and orbital moments and the elements' shares have a Gaussian smearing of 0.1 eV. The PAW data and the cutoff, of 627 eV, are the defaults of the DFT code."]}, "run_times": {"this_property": ["r²SCAN single point (6 atoms, 512 k-points, spin-polarised): 30 s on 4 vCPUs (Intel Xeon).", "NumPy and SciPy, dipolar sum over the spin density: 3 s on 4 vCPUs (Intel Xeon).", "r²SCAN single point with force-theorem magnetic anisotropy, continued from the converged state (6 atoms, 512 k-points, 4,096-point k-mesh for the non-self-consistent bands, spin-polarised): 4.1 min on 4 vCPUs (Intel Xeon).", "Together these used 18 vCPU-minutes."]}}